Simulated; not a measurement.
{"series": "Mg on C's site in 4H-SiC, at each charge, as a scatterer of heat", "what_changes": "the charge", "about": "These values are gathered from the members' own records, and the series may have further members that aren't given here. A pair of members is compared in the methods that have both. The methods disagree on it if two put it in opposite orders, each by more than any stated margin, and it's otherwise too close to tell if one is within that margin. Signs are counted likewise. A percentage is null where the mean size is within the margin. Agreement between methods doesn't show that they're right.", "quantities": [{"quantity": "the thermal resistivity that 1e20 defects per cm³ add at 300 K, in m K/kW", "methods_and_checks": ["Each value is from VASP's force constants in that method, our T-matrix for one defect, and phono3py's Boltzmann equation, with our own sum over the three lowest branches. HSE06 and PBEsol take part of their force constants from r²SCAN, so the three aren't independent. Scattering by free carriers is left out, and for dopants that give them the measured added resistivity is typically four times r²SCAN's. For other impurities r²SCAN's is typically off by a factor of 1.6, either way. Both missed our pass mark of 1.5. Defects nearly always lower the conductivity, so the tally of signs says little here."], "members": [{"member": "a charge of +4", "note": "It's rough in HSE06 and PBEsol, for a reason that its own record gives. It's at 2a (0, 0, 0.1874). In r²SCAN the guest has moved 1.0 Å off the site of the C that it replaces, so it isn't a plain substitution, and is more like an interstitial beside a vacancy.", "HSE06": 5.29, "PBEsol": 5.52}, {"member": "a charge of +2", "note": "It's at 2a (0, 0, 0.1874). In r²SCAN the guest has moved 0.8 Å off the site of the C that it replaces, so it isn't a plain substitution.", "r²SCAN": 4.51, "HSE06": 4.46, "PBEsol": 5.27}, {"member": "a charge of 0", "note": "It's at 2a (0, 0, 0.1874). In r²SCAN the guest has moved 1.4 Å off the site of the C that it replaces, so it isn't a plain substitution, and is more like an interstitial beside a vacancy.", "r²SCAN": 4.11, "HSE06": 4.2, "PBEsol": 4.9}], "agreement": {"all methods": {"on_each_member's_sign": {"agree": 3, "disagree": 0}, "on_each_pair's_order": {"agree": 3, "disagree": 0}}, "PBEsol against HSE06": {"on_each_member's_sign": {"agree": 3, "disagree": 0}, "on_each_pair's_order": {"agree": 3, "disagree": 0}, "mean_difference": 0.58, "mean_absolute_difference_as_percent_of_the_mean_size": 12.5, "mean_absolute_difference_in_changes_between_members_as_percent_of_their_mean_size": 53.2}, "r²SCAN against HSE06": {"on_each_member's_sign": {"agree": 2, "disagree": 0}, "on_each_pair's_order": {"agree": 1, "disagree": 0}, "mean_difference": -0.02, "mean_absolute_difference_as_percent_of_the_mean_size": 1.6, "mean_absolute_difference_in_changes_between_members_as_percent_of_their_mean_size": 53.8}}}, {"quantity": "the fall in the conductivity, as a mean over directions, at 300 K with 1e20 defects per cm³, in per cent", "methods_and_checks": ["Each value is from VASP's force constants in that method, our T-matrix for one defect, and phono3py's Boltzmann equation, with our own sum over the three lowest branches. HSE06 and PBEsol take part of their force constants from r²SCAN, so the three aren't independent. Scattering by free carriers is left out, and for dopants that give them the measured added resistivity is typically four times r²SCAN's. For other impurities r²SCAN's is typically off by a factor of 1.6, either way. Both missed our pass mark of 1.5. Defects nearly always lower the conductivity, so the tally of signs says little here."], "members": [{"member": "a charge of +4", "note": "It's rough in HSE06 and PBEsol, for a reason that its own record gives. It's at 2a (0, 0, 0.1874). In r²SCAN the guest has moved 1.0 Å off the site of the C that it replaces, so it isn't a plain substitution, and is more like an interstitial beside a vacancy.", "HSE06": 70.6, "PBEsol": 69.6}, {"member": "a charge of +2", "note": "It's at 2a (0, 0, 0.1874). In r²SCAN the guest has moved 0.8 Å off the site of the C that it replaces, so it isn't a plain substitution.", "r²SCAN": 65.0, "HSE06": 66.9, "PBEsol": 68.6}, {"member": "a charge of 0", "note": "It's at 2a (0, 0, 0.1874). In r²SCAN the guest has moved 1.4 Å off the site of the C that it replaces, so it isn't a plain substitution, and is more like an interstitial beside a vacancy.", "r²SCAN": 62.9, "HSE06": 65.6, "PBEsol": 67.0}], "agreement": {"margin": 1.0, "all methods": {"on_each_member's_sign": {"agree": 3, "disagree": 0}, "on_each_pair's_order": {"agree": 2, "disagree": 0, "too_close_to_tell": 1}}, "PBEsol against HSE06": {"on_each_member's_sign": {"agree": 3, "disagree": 0}, "on_each_pair's_order": {"agree": 2, "disagree": 0, "too_close_to_tell": 1}, "mean_difference": 0.7, "mean_absolute_difference_as_percent_of_the_mean_size": 2.0, "mean_absolute_difference_in_changes_between_members_as_percent_of_their_mean_size": 54.0}, "r²SCAN against HSE06": {"on_each_member's_sign": {"agree": 2, "disagree": 0}, "on_each_pair's_order": {"agree": 1, "disagree": 0}, "mean_difference": -2.3, "mean_absolute_difference_as_percent_of_the_mean_size": 3.5, "mean_absolute_difference_in_changes_between_members_as_percent_of_their_mean_size": 61.5}}}, {"quantity": "the guest's mean stiffness against being moved alone, as a change in per cent from that of the atom that it replaces", "methods_and_checks": ["Each value is from VASP's force constants in that method, our T-matrix for one defect, and phono3py's Boltzmann equation, with our own sum over the three lowest branches. HSE06 and PBEsol take part of their force constants from r²SCAN, so the three aren't independent. Scattering by free carriers is left out, and for dopants that give them the measured added resistivity is typically four times r²SCAN's. For other impurities r²SCAN's is typically off by a factor of 1.6, either way. Both missed our pass mark of 1.5."], "members": [{"member": "a charge of +4", "note": "It's rough in HSE06 and PBEsol, for a reason that its own record gives. It's at 2a (0, 0, 0.1874). In r²SCAN the guest has moved 1.0 Å off the site of the C that it replaces, so it isn't a plain substitution, and is more like an interstitial beside a vacancy.", "HSE06": -65.0, "PBEsol": -66.0}, {"member": "a charge of +2", "note": "It's at 2a (0, 0, 0.1874). In r²SCAN the guest has moved 0.8 Å off the site of the C that it replaces, so it isn't a plain substitution.", "r²SCAN": -58.0, "HSE06": -59.0, "PBEsol": -59.0}, {"member": "a charge of 0", "note": "It's at 2a (0, 0, 0.1874). In r²SCAN the guest has moved 1.4 Å off the site of the C that it replaces, so it isn't a plain substitution, and is more like an interstitial beside a vacancy.", "r²SCAN": -21.0, "HSE06": -23.0, "PBEsol": -22.0}], "agreement": {"margin": 2.0, "all methods": {"on_each_member's_sign": {"agree": 3, "disagree": 0}, "on_each_pair's_order": {"agree": 3, "disagree": 0}}, "PBEsol against HSE06": {"on_each_member's_sign": {"agree": 3, "disagree": 0}, "on_each_pair's_order": {"agree": 3, "disagree": 0}, "mean_difference": 0.0, "mean_absolute_difference_as_percent_of_the_mean_size": 1.4, "mean_absolute_difference_in_changes_between_members_as_percent_of_their_mean_size": 4.8}, "r²SCAN against HSE06": {"on_each_member's_sign": {"agree": 2, "disagree": 0}, "on_each_pair's_order": {"agree": 1, "disagree": 0}, "mean_difference": 1.5, "mean_absolute_difference_as_percent_of_the_mean_size": 3.7, "mean_absolute_difference_in_changes_between_members_as_percent_of_their_mean_size": 2.8}}}]}